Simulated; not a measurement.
{"formula": "RbInI2", "space_group": "R-3m", "property": "Bader charges", "method": {"name": "r²SCAN+rVV10, with Bader's analysis of the density", "program": "our DFT code", "known_error": "In our tests on over 100 crystals, our DFT code's and VASP's mean charges of an element differed by 0.01 e in the median, and by about 0.3 e at most, in perchlorates, where our DFT code's match a calculation with all the electrons."}, "notes": ["A Bader charge is not an oxidation state: in a salt it's usually smaller, and in an alloy it also counts how the atoms share the space.", "Our own script averages the atoms' charges, and gives any maximum of the density on a bond between two like atoms of a non-metal or metalloid to those atoms.", "The values leave out spin–orbit coupling.", "The remaining notes are on the crystal's structure and ground state.", "The gap of a halide in r²SCAN+rVV10 is typically 25 to 35% too narrow, by our tests."], "structure": {"cell": {"a": 5.028, "c": 24.685}, "sites": [["Rb", "3a", 0, 0, 0], ["In", "3b", 0, 0, 0.5], ["I", "6c", 0, 0, 0.2455]], "relaxed_in": "r²SCAN+rVV10", "starting_structure": "a calculated one from the Alexandria database"}, "values": {"mean_charges_e": {"Rb": 0.81, "In": 0.64, "I": -0.73}, "mean_basin_volumes_Å3": {"Rb": 30.3, "In": 33.6, "I": 57.6}}, "ground_state": {"method": "r²SCAN+rVV10", "program": "our DFT code", "energy_above_hull_meV_per_atom": 46, "magnetic_order": "none"}, "run_times": {"this_property": ["Our DFT code, r²SCAN+rVV10 single point with Bader charges (4 atoms, 256 k-points): 8 s on 4 vCPUs (AMD EPYC)."]}}